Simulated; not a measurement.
{"property": "core-level binding energies and their shifts (XPS)", "surface": "hydroxylated anatase TiO₂(001), with 4.7 terminal OH per nm²", "species": "BuOH (butanol), adsorbed whole. Its O is bonded to 1 Ti of the surface.", "structure_from": "r²SCAN+rVV10 in our DFT code relaxed it, after a search with a learned potential. It's the lowest structure found in which the adsorbate stays whole, and its reactions, which may lead lower, weren't searched for. In that functional it lies at -1.02 eV from the clean slab and the free adsorbate.", "series": ["Core levels after adsorption of water and the alcohols, ROH, on hydroxylated anatase TiO₂(001), with 4.7 terminal OH per nm², changing the group R", "Core levels after adsorption of butyl compounds, BuX, on hydroxylated anatase TiO₂(001), with 4.7 terminal OH per nm², changing the head group X", "Core levels after adsorption of BuOH on hydroxylated crystalline oxides, changing the oxide"], "slab": "The slab was cut from the bulk crystal, with 4 trilayers, of which the lowest 2 are held. Split water has opened every third row of its Ti–O–Ti bridges, at places that were sought with the learned potential PET-MAD and ranked in r²SCAN+rVV10. Its back has the same ending, which is held too. Here its cell has 22 H, 79 O, 36 Ti and 4 C in all, on 1.28 nm², which makes 0.78 of the added species per nm². The spacing of the opened rows is this cell's, and the slab leaves out the real clean face's reconstruction. One OH in six gives no hydrogen bond.", "definition": "A binding energy is the energy that takes one electron out of that atom's core shell, with the other electrons relaxed and the nuclei held, as in the main line of an X-ray photoelectron spectrum (XPS). It counts from the clean face's vacuum level, with the substrate's own lines held where they are on the clean face, as spectra are aligned in practice. A measured spectrum counts from the sample's Fermi level, and so lies several eV lower, so it's the distances between the lines here, the substrate's included, that compare with one. A shift is this line less the other, so that a positive one is a higher binding energy. Its initial-state part is the change in the depth of the shell's Kohn–Sham level without a hole, and its final-state part is the rest, which is negative where the hole is better screened. Satellites, multiplets and vibrations are left out.", "method": "Plane-wave PAW DFT in VASP 6.6.1, in r²SCAN, HSE06 and PBEsol, all on that one structure, with a cutoff of 450 eV, real-space projectors, Gaussian smearing of 0.05 eV, a shifted 2×2 mesh, and the Coulomb kernel cut off across the vacuum. The PAW files are H, O, Ti_sv and C. Each energy is the difference of two self-consistent total energies, with and without the hole (ΔSCF). The hole is spherical and has no spin, and the rest of the core is frozen. The runs have no spin. The electron leaves the slab. Our own classical correction turns the thin slab, with a hole in every cell, into a thick solid with one hole. It treats the hole as a charge in a layered dielectric (after Komsa and Pasquarello, Phys. Rev. Lett. 110, 095505, 2013), whose permittivity is the slab's own answer to a field in r²SCAN. With a hole the bands' fillings are held, with few or no empty bands, so VASP's warnings of too few bands and of their order are expected. The energy is minimised until a step gains under 3 meV, or for at most 16 steps (twice, if those still gain over 30), in PBEsol from the ground state's orbitals, and then in each other functional from the last one's. That aims at the state which grows out of the ground state, though where the hole pulls an empty level down, electrons can drift into it. HSE06 took one point of that mesh, plus r²SCAN's change from there to the whole mesh. Charges are Bader's, from critic2, and count the hole's own. They're only a rough guide to a shift, since a hole makes its atom's basin swell, and the border between two atoms of one element moves easily. So a species' gain of Bader electrons overstates what the hole draws from the slab, most of all where its atom is bonded to the surface. A bond here is a distance within about 0.4 Å of the sum of two covalent radii.", "scale": "The calculation gives only differences, so each functional is made to match one measured line of each element, which no shift depends on: O 1s at 539.9 eV in H2O gas (as given by Ozaki et al., 2016); C 1s at 290.84 eV in CH4 gas (as given by Wang and Chong, 2025); Ti 2p3/2 at 453.8 eV from the Fermi level in titanium (as given by the X-Ray Data Booklet), with HSE06 made to match r²SCAN on TiCl4 gas instead. ", "known_errors": "Our lab check was on OH, water and small molecules on oxides, half of them on TiO₂. r²SCAN missed 14 measured shifts between two lines of one element in one sample by 0.30 eV on average, or 11% of their mean size (HSE06 by 0.31 eV and PBEsol by 0.29 eV), and by 1.1 at most, and had the right sign in 14 of the 14 of 0.2 eV or more. It missed 4 distances between lines of unlike elements by 0.34 eV on average, or 0.16% (HSE06 by 0.26 eV and PBEsol by 0.53 eV), and by 0.5 at most. That met our own marks. A transition metal's own line in a compound is less sure: r²SCAN missed 6 measured shifts of Ti, Cr, Fe and Co between gases by 0.45 eV on average, or 18% (HSE06 by 0.30 eV). The scale of Ti is set in a metallic crystal, and carries over to other materials less well. On such scales r²SCAN's binding energies of gases were off from measurements by -0.1 to +0.1 eV for Sn, -1.2 to -0.3 eV for Ti, -1.1 to -0.3 eV for Cr, +0.3 to +0.4 eV for Fe and +0.2 to +0.9 eV for Co (at most 0.3%), and no other element was tested. A distance between such a line and another element's has that error too, and shifts between like compounds should be surer. On the molecules by which we chose the PAW files, r²SCAN's shifts differed on average from those of all-electron PySCF, whose whole core relaxes, by 0.03 eV for O (2%; 8 molecules; 0.05 eV in the final-state part alone), 0.05 eV for C (1%; 10 molecules; 0.03 eV in the final-state part alone) and 0.09 eV for Ti (3%; 3 molecules; 0.10 eV in the final-state part alone). In tests on a few insulators and semiconductors, a line moved by 0.03 eV on average and 0.16 at most with the holes twice as far apart, at the same coverage (21 holes, in PBEsol); by 0.03 eV on average and 0.10 at most with a thicker slab (9 holes, in PBEsol); by 0.01 eV on average and 0.08 at most with a finer k-mesh (15 holes, in PBEsol); by 0.03 eV on average and 0.13 at most with a cutoff of 600 eV and exact projectors (9 holes, in r²SCAN). Between our thin slabs of one compound, the distance of the substrate's own lines from each other varies by up to about 0.4 eV (0.7 in SrTiO₃). No shift of a surface species from a free molecule was checked against measurements, and such a one also has the error of the face's vacuum level. The lines are for this coverage, and include the field of the species in the other cells. In three PBEsol tests outside metals, a quarter of the coverage moved a line by 0.14 to 0.37 eV, or 14 to 27% of the species' change to the vacuum level. A line also depends on its structure: bonds 0.02 Å shorter moved one molecule's Hf 4f by 0.22 eV.", "substrate": {"about": "Its own lines are of a hole on one atom near the clean slab's middle, which is only 5 Å under its outermost atoms, moved by their initial-state shifts to the mean of that element's atoms there.", "binding_energy_eV": {"Ti 2p3/2": {"r²SCAN": 463.5, "HSE06": 463.84, "PBEsol": 463.03}, "O 1s": {"r²SCAN": 535.65, "HSE06": 535.76, "PBEsol": 535.69}}, "standard_deviation_of_those_atoms'_levels_in_r²SCAN_eV": {"Ti": 0.06, "O": 0.12}, "electronic_permittivity_in_the_slab's_middle_in_r²SCAN": 5.7, "change_of_the_vacuum_level_from_the_clean_face's_in_r²SCAN_eV": -0.63}, "lines": [{"line": "O 1s", "atom": "O1", "which_is": "O in BuOH, bonded to H and C, and to Ti of the surface", "atoms_like_it_with_itself": 1, "bond_lengths_ang": {"H": [0.96], "C": [1.45], "surface Ti": [2.16]}, "height_over_the_clean_face's_outermost_heavy_atom_ang": 0.6, "binding_energy_eV": {"r²SCAN": 539.08, "HSE06": 539.14, "PBEsol": 539.04}, "shifts": [{"from": "the substrate's own line", "eV": {"r²SCAN": 3.43, "HSE06": 3.38, "PBEsol": 3.35}, "initial-state_part_in_r²SCAN_eV": 1.46, "final-state_part_in_r²SCAN_eV": 1.97}, {"from": "free BuOH's O bonded to H and C", "eV": {"r²SCAN": 0.44, "HSE06": 0.5, "PBEsol": 0.33}, "initial-state_part_in_r²SCAN_eV": 2.33, "final-state_part_in_r²SCAN_eV": -1.89}], "in_r²SCAN": {"bader_charge_without_and_with_the_hole_e": [-1.23, -0.79], "species'_gain_of_bader_electrons_with_the_hole": 0.16, "correction_for_the_hole's_images_already_included_eV": 2.72}}, {"line": "C 1s", "atom": "C2", "which_is": "C in BuOH, bonded to 2 H, O and C", "atoms_like_it_with_itself": 1, "bond_lengths_ang": {"H": [1.09, 1.09], "O": [1.45], "C": [1.51]}, "height_over_the_clean_face's_outermost_heavy_atom_ang": 1.6, "binding_energy_eV": {"r²SCAN": 292.09, "HSE06": 292.19, "PBEsol": 292.01}, "shifts": [{"from": "free BuOH's C bonded to 2 H, O and C", "eV": {"r²SCAN": 0.0, "HSE06": 0.07, "PBEsol": -0.09}, "initial-state_part_in_r²SCAN_eV": 1.24, "final-state_part_in_r²SCAN_eV": -1.24}], "in_r²SCAN": {"bader_charge_without_and_with_the_hole_e": [0.41, -0.57], "species'_gain_of_bader_electrons_with_the_hole": 0.13, "correction_for_the_hole's_images_already_included_eV": 2.87}}, {"line": "C 1s", "atom": "C3", "which_is": "C in BuOH, bonded to 2 H and 2 C", "atoms_like_it_with_itself": 2, "bond_lengths_ang": {"H": [1.1, 1.1], "C": [1.52, 1.53]}, "height_over_the_clean_face's_outermost_heavy_atom_ang": 2.0, "binding_energy_eV": {"r²SCAN": 290.33, "HSE06": 290.39, "PBEsol": 290.32}, "shifts": [{"from": "free BuOH's C bonded to 2 H and 2 C (the mean of 2 such atoms, at 290.44 eV in r²SCAN, which lie from 290.39 to 290.48)", "eV": {"r²SCAN": -0.11, "HSE06": -0.07, "PBEsol": -0.19}, "initial-state_part_in_r²SCAN_eV": 0.97, "final-state_part_in_r²SCAN_eV": -1.08}], "in_r²SCAN": {"bader_charge_without_and_with_the_hole_e": [0.07, -1.04], "species'_gain_of_bader_electrons_with_the_hole": 0.07, "correction_for_the_hole's_images_already_included_eV": 2.97}}, {"line": "C 1s", "atom": "C4", "which_is": "C in BuOH, bonded to 3 H and C", "atoms_like_it_with_itself": 1, "bond_lengths_ang": {"H": [1.09, 1.09, 1.09], "C": [1.52]}, "height_over_the_clean_face's_outermost_heavy_atom_ang": 2.2, "binding_energy_eV": {"r²SCAN": 290.14, "HSE06": 290.18, "PBEsol": 290.09}, "shifts": [{"from": "free BuOH's C bonded to 3 H and C", "eV": {"r²SCAN": -0.29, "HSE06": -0.25, "PBEsol": -0.37}, "initial-state_part_in_r²SCAN_eV": 0.74, "final-state_part_in_r²SCAN_eV": -1.03}], "in_r²SCAN": {"bader_charge_without_and_with_the_hole_e": [-0.01, -1.05], "species'_gain_of_bader_electrons_with_the_hole": 0.06, "correction_for_the_hole's_images_already_included_eV": 3.0}}, {"line": "Ti 2p3/2", "atom": "Ti5", "which_is": "surface Ti bonded to 5 O, and to O of the species", "atoms_like_it_with_itself": 1, "bond_lengths_ang": {"O": [1.82, 1.89, 1.92, 1.93, 1.99], "species O": [2.16]}, "height_over_the_clean_face's_outermost_heavy_atom_ang": -1.6, "binding_energy_eV": {"r²SCAN": 463.53, "HSE06": 463.85, "PBEsol": 463.08}, "shifts": [{"from": "the substrate's own line", "eV": {"r²SCAN": 0.03, "HSE06": 0.01, "PBEsol": 0.05}, "initial-state_part_in_r²SCAN_eV": -0.14, "final-state_part_in_r²SCAN_eV": 0.17}], "in_r²SCAN": {"bader_charge_without_and_with_the_hole_e": [2.34, 2.14], "correction_for_the_hole's_images_already_included_eV": 2.37}}], "agreement_of_the_functionals": {"shifts_whose_sign_they_agree_on": 3, "shifts_whose_sign_they_disagree_on": 0, "other_shifts_within_0.1_eV_of_zero_in_one_or_more": 3, "their_mean_span": "0.11 eV, or 15% of the shifts' mean size"}, "clean_face's_top_atoms'_binding_energies_in_r²SCAN_eV": ["O bonded to H and Ti, 0.1 Å deep: 536.17", "O bonded to H and Ti, 0.1 Å deep: 536.97", "Ti bonded to 5 O, 1.7 Å deep: 463.21", "O bonded to 2 Ti, 0.9 Å deep: 535.73", "O bonded to 3 Ti, 1.9 Å deep: 535.79", "O bonded to 3 Ti, 3.5 Å deep: 535.63"], "structure": {"about": "In Å, with z along the outward normal. The atoms with lines are numbered, and the rest of the species and the slab's nearest atoms follow.", "cell_ang": [[11.325, 0.0, 0.0], [0.0, 11.325, 0.0], [0.0, 0.0, 25.0]], "atoms": ["O1 0.00 0.00 0.00", "C2 0.30 -0.94 1.06", "C3 2.58 0.10 1.46", "C4 4.07 -0.17 1.66", "Ti5 0.05 -0.15 -2.15", "C 1.79 -1.17 1.19", "H 4.49 -0.70 0.80", "H 4.63 0.76 1.78", "H 4.25 -0.78 2.54", "H 2.46 0.80 0.63", "H 2.18 0.60 2.35", "H 2.16 -1.66 0.28", "H 1.94 -1.89 2.01", "H -0.23 -1.86 0.80", "H -0.13 -0.53 1.98", "H 0.20 0.90 0.27", "O 0.01 -1.90 -1.64", "O 0.07 1.69 -1.75", "O -1.82 -0.11 -2.61", "O 1.93 -0.15 -2.58", "O 0.06 -0.15 -4.14", "O 3.88 -1.77 -1.54", "O 3.77 1.55 -1.50", "Ti -1.79 -0.12 -4.57", "Ti 1.91 -0.12 -4.56", "H 2.54 -4.57 -0.47", "O 0.40 -4.54 -0.65", "Ti 3.83 -0.10 -2.28", "O 3.49 -4.55 -0.69", "Ti 0.08 -3.59 -2.14", "Ti 3.85 -3.46 -2.14", "Ti 0.07 3.37 -2.16", "O -0.12 4.29 -0.53", "O 1.98 -3.60 -2.63", "H -0.99 4.26 -0.12"]}, "run_times": ["the ground state of a slab in VASP, in PBEsol and then r²SCAN, with its answer to a field (141 atoms): 1,625 s on 16 vCPUs (Intel Xeon).", "the ground state of a slab in VASP, in PBEsol and then r²SCAN and then HSE06 (141 atoms): 3,394 s on 16 vCPUs (Intel Xeon).", "a core hole of a slab in VASP, in PBEsol and then r²SCAN, 5 runs (141 atoms): 829 to 1,313 s each on 16 vCPUs (Intel Xeon).", "a core hole of a slab in VASP, in PBEsol and then r²SCAN and then HSE06, 5 runs (141 atoms): 2,309 to 5,349 s each on 16 vCPUs (AMD EPYC, Intel Xeon)."]}